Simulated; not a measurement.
{"formula": "Sr3Al2As4", "space_group": "C2/c", "property": "point defect", "of": {"defect": "Si on Al's site"}, "method": {"name": "HSE06 supercell at one k-point, with the atoms held where r²SCAN+rVV10 left them after a search in PBEsol, and corrected for its size", "program": "VASP 6.6.1, with our DFT code for the band gap and the permittivities, and pydefect 0.10.1 for the correction", "known_error": "Twenty donors' levels were 0.13 eV from measured ones on average, but the eight deeper than 0.1 eV were 0.3 off and the worst 1.2."}, "notes": ["Charges from +1 to −1 were calculated, in a supercell of 54 atoms whose images lie 10.4 Å apart. There, at one mean-value k-point, away from Γ, VASP relaxed eleven defect structures with PBEsol, and then, with r²SCAN+rVV10, the best at each charge that the defect held. A relaxation stops, often at its first step in the second functional, once it is predicted to gain under 4 meV more in the first or 8 meV in the second, and that gain is counted. One that runs out of steps may have up to 50 meV left. The size correction (after Kumagai and Oba) uses a static permittivity of 13.6 to 17.4 by axis.", "Only the nearest neighbours are listed, so longer bonds may be left out.", "The remaining notes are on the crystal's structure and ground state.", "The gap in r²SCAN+rVV10 is typically 20 to 30% too narrow, by our tests."], "caution": "Some of these results are doubtful; see the notes after them.", "values": {"host_band_gap_eV": 1.78, "stable_charges": [1, 0, -1], "transition_levels": [{"charges": "+1/0", "above_valence_band_eV": 1.47, "below_conduction_band_eV": 0.31}, {"charges": "0/-1", "above_valence_band_eV": 1.54, "below_conduction_band_eV": 0.23}]}, "structure": {"cell": {"a": 13.5, "b": 10.442, "c": 6.806, "beta": 90.48}, "sites": [["Sr", "4e", 0, 0.0982, 0.25], ["Sr", "8f", 0.1221, 0.3704, 0.5381], ["Al", "8f", 0.205, 0.1234, 0.9189], ["As", "8f", 0.116, 0.3245, 0.0245], ["As", "8f", 0.159, 0.0822, 0.5741]], "relaxed_in": "r²SCAN+rVV10", "starting_structure": "a calculated one from the Materials Project"}, "ground_state": {"method": "r²SCAN+rVV10", "program": "our DFT code", "energy_above_hull_meV_per_atom": 0, "magnetic_order": "none"}, "notes_on_the_results": {"notes": ["VASP then ran HSE06 on four of the defect's structures and on the perfect cell, with the atoms held. Those are the states that were stable in r²SCAN or might become so, and the hybrid hasn't tested any other charge. The valence-band top is the perfect cell's highest level, moved by r²SCAN's step from its k-point to the true top, and the gap of 1.8 eV is HSE06's by our DFT code.", "As the Fermi level rises through the gap, the defect's charge goes from +1 to 0, then −1. (+1/0) lies 1.47 eV above the valence-band top and 0.31 eV below the conduction-band bottom. (0/−1) lies 1.54 eV above the valence-band top and 0.23 eV below the conduction-band bottom.", "Counting from the valence-band top, the study from r²SCAN+rVV10's energies, in the same gap, has (+1/0) at 1.29 eV; (0/−1) unsettled at 1.62 eV. That study's energy at a charge of 0 isn't plain r²SCAN's, whose self-interaction tends to spread a carrier. The trapped electron's energy is taken from its orbital, as calculated in the same structure without that carrier. Not all of that study's levels are settled.", "At a charge of +1, it has 4 As at 2.37 to 2.42 Å, where Al had 4 As at 2.46 to 2.53 Å. At a charge of 0, with one unpaired electron and 32% of the atoms' spin on one Si, it has 4 As at 2.40 to 2.54 Å, where Al had 4 As at 2.46 to 2.53 Å. At a charge of −1, it has 4 As at 2.43 to 2.94 Å, where Al had 4 As at 2.46 to 2.53 Å.", "With self-interaction taken out, the study in r²SCAN traps an electron 0.48 eV from the conduction-band bottom, at a charge of 0. Methods can differ by half an eV or more on such a carrier, even on one structure.", "The charge 0 is stable by only 0.04 eV, which is within this method's error, so it may not be stable at all."]}, "run_times": {"this_property": ["Our DFT code, r²SCAN single point (18 atoms, 24 k-points): 7 s on 4 vCPUs (AMD EPYC).", "Our DFT code, r²SCAN single point (18 atoms, 90 k-points): 14 s on 16 vCPUs (AMD EPYC).", "Our DFT code, r²SCAN single point with band energies (18 atoms, 24 k-points, bands at 64 k-points): 16 s on 16 vCPUs (AMD EPYC).", "Our DFT code, r²SCAN single point with band energies, 2 runs (18 atoms): 12 s (24 k-points, bands at 5 k-points) and 27 s (50 k-points, bands at 4 k-points) on 4 vCPUs (AMD EPYC).", "Our DFT code, HSE06 single point with band energies (18 atoms, 36 k-points, bands at 1 k-point): 2.2 min on 32 vCPUs (AMD EPYC).", "Our DFT code, r²SCAN DFPT Γ-point phonons, permittivity and Born charges with their ground state (18 atoms, 30 k-points, further k-points of its own for the field's response): 7.4 min on 16 vCPUs (Intel Xeon).", "pydefect, finite-size charge corrections, 18 runs: 2 to 4 s each on 4 vCPUs (AMD EPYC), summing to 41 s.", "Its runs, timed or not, include those on the perfect crystal, and the semilocal search for the defect's structures."]}}